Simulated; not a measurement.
{"formula": "Ca2FeAlPO3", "space_group": "P4/nmm", "property": "magnetic moments under pressure", "method": {"name": "r²SCAN, from cells of slightly less and more volume with the shape and atoms relaxed, at 0 K", "program": "dft", "known_error": "In our tests of r²SCAN on three strongly magnetic metals, the net moment's fall with pressure was within 12% of the measured one in two of them, but three times too small in YFe₂, and in 29 crystals whose d ln m/d ln V was 1 or more, another meta-GGA found no magnetic order in half, and typically differed by a factor of two in the rest."}, "notes": ["The remaining notes are on the crystal's structure and ground state.", "In square sheets of Fe in tetrahedra, r²SCAN gives moments that are too large, and often a gap. Real crystals with such sheets are mostly metals, with smaller moments or, as in FeSe and LiFeAs, no magnetic order.", "r²SCAN can give a metal moments that are too large, or that the real one lacks, and can choose the wrong order."], "caution": "The crystal's structure or ground state is in some doubt; see the notes after the results.", "structure": {"origin_choice": 2, "cell": {"a": 3.694, "c": 15.001}, "sites": [["Ca", "2c", 0.25, 0.25, 0.1929], ["Ca", "2c", 0.25, 0.25, 0.4169], ["Fe", "2a", 0.75, 0.25, 0], ["Al", "2c", 0.25, 0.25, 0.6869], ["P", "2c", 0.25, 0.25, 0.9121], ["O", "2c", 0.25, 0.25, 0.5673], ["O", "4f", 0.75, 0.25, 0.2918]], "relaxed_in": "r²SCAN", "starting_structure": "a calculated one from the Materials Cloud three-dimensional crystals database, as copied in the data set Massive Atomic Diversity"}, "values": {"log_moment_slope_with_log_volume": 2.23, "hydrostatic_bulk_modulus_GPa": 108}, "ground_state": {"method": "r²SCAN", "program": "dft", "energy_above_hull_meV_per_atom": 0, "magnetic_order": "antiferromagnetic"}, "notes_on_the_results": {"notes": ["With 2% less and more volume (steps of 0.02 in ln V), and the shape and atoms relaxed, in the same magnetic order, the pressure changes by +2.24 and −2.07 GPa, which is a bulk modulus of 108 GPa. Each 1% of volume changes a by 0.27% and c by 0.47%.", "The integral of the spin density's size, which is 0.33 μB per atom, changes by −4.80% when squeezed and by +4.13% when stretched, so d ln m/d ln V is 2.23.", "The remaining notes are on the crystal's structure and ground state.", "In its magnetic order, a distortion strains the crystal by up to 0.3%, which is averaged out in the structure that is given."]}, "run_times": {"this_property": ["r²SCAN relaxation in a fixed cell, 6 runs (32 atoms, 96 k-points, spin-polarised): from 21 s (1 step) to 3.1 min (5 steps) on 16 vCPUs (AMD EPYC), summing to 5.8 min."]}}